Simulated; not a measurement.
{"formula": "BaFe2(PO4)2", "space_group": "P1", "property": "magnetic ground state among collinear orders", "method": {"name": "r²SCAN+U (U = 2.5 eV on Fe)", "program": "dft", "known_error": "On oxides and halides with a U in our tests, it told rightly whether a magnet has a net moment or is an antiferromagnet in 158 of 184, missed measured ordered moments by 0.3 μB on average, and gave an order to 10 of 11 that really have none."}, "notes": ["The moments are spins alone, and a site's is that within a sphere whose radius is about 0.4 of its atom's shortest bond.", "A label such as Fe1 counts that element's sites, in the structure's order.", "In our tests on oxides, the gap in r²SCAN with a U missed measured ones by 0.5 eV on average, and was about as often too wide as too narrow.", "With a U, an order of the d orbitals can distort a crystal far more than it really does."], "caution": "Some of these results are doubtful; see the notes after them.", "structure": {"cell": {"a": 4.882, "b": 4.887, "c": 8.27, "alpha": 73.25, "beta": 73.7, "gamma": 60.16}, "sites": [["Ba", "1a", 0, 0, 0], ["Fe", "1a", 0.1736, 0.1595, 0.4894], ["Fe", "1a", 0.8272, 0.8335, 0.5102], ["P", "1a", 0.4178, 0.4208, 0.7272], ["P", "1a", 0.5768, 0.5699, 0.2721], ["O", "1a", 0.1421, 0.4267, 0.6648], ["O", "1a", 0.2464, 0.8391, 0.335], ["O", "1a", 0.3631, 0.3589, 0.9209], ["O", "1a", 0.4231, 0.7505, 0.6581], ["O", "1a", 0.5653, 0.2433, 0.3321], ["O", "1a", 0.6503, 0.6386, 0.0785], ["O", "1a", 0.7421, 0.147, 0.6606], ["O", "1a", 0.8448, 0.5562, 0.3472]], "relaxed_in": "r²SCAN+U (U = 2.5 eV on Fe)", "starting_structure": "a calculated one from the Materials Project"}, "values": {"magnetic_order": "antiferromagnetic", "kind_of_order_is_decided_in_this_method": true, "net_moment_μB_per_formula_unit": 0.0, "site_moments_μB": {"Fe1": [3.47, -3.47], "Fe2": [3.46, -3.46], "O5": [0.04, -0.04], "O4": [0.05, -0.05], "O2": [0.04, -0.04], "O7": [0.05, -0.05]}, "list_of_orders": [{"order": "the ground state's order (spins opposed in none of the Fe1–Fe2 pairs at 2.78 Å, all at 2.93 Å and none at 7.97 Å)", "energy_meV_per_magnetic_atom": -6.9}, {"order": "spins opposed in none of the Fe1–Fe2 pairs at 2.78 Å, all at 2.93 Å and all at 7.97 Å", "energy_meV_per_magnetic_atom": -6.2}, {"order": "spins opposed in none of the Fe1–Fe2 pairs at 2.78 Å, none at 2.93 Å and all at 7.97 Å", "energy_meV_per_magnetic_atom": 0.0}, {"order": "parallel spins", "energy_meV_per_magnetic_atom": 0}, {"order": "spins opposed in all of the Fe1–Fe2 pairs at 2.78 Å, all at 2.93 Å and none at 7.97 Å", "energy_meV_per_magnetic_atom": 24}]}, "ground_state": {"method": "r²SCAN+U", "program": "dft", "energy_above_hull_meV_per_atom": 0}, "notes_on_the_results": {"notes": ["By their coarse meshes of k-points, the list's energies can be several meV off.", "The crystal's relaxation began in space group R-3 with 13 atoms in the primitive cell, and didn't keep that symmetry.", "Spins are parallel out to 2.80 Å, and opposed in all of the Fe1–Fe2 pairs at 2.89 Å. The spins form (010) layers 1.4 to 2.8 Å apart, two up and two down.", "This is the lowest state found from 17 collinear starts. The list's distances and energies, per Fe, are from rougher runs with fewer k-points, on the structure relaxed from parallel spins. With the two compared states relaxed and with the full k-points, this state lies 7.8 meV per Fe below parallel spins. The list leaves out further states, from +6.7 up.", "The electrons with a U may settle in several states, and this is the lowest that a search found in this cell. The orbitals with a U have less symmetry than the starting structure, and the atoms were free to follow. A run that starts from free atoms' orbitals, with high parallel spins, ends instead in another insulating state. Before DFT's relaxation, which may have begun from a structure that a learned potential had relaxed, that lies 73 meV per atom above the lowest state that a search of the orbitals finds."]}}